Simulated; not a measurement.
{"formula": "C20H22N2O10S2Zn", "space_group": "C2/m", "property": "relaxed structure and formation energy", "method": {"name": "r²SCAN+rVV10", "program": "dft", "known_error": "On molecular and organic crystals with hydrogen in our tests, none with a Hubbard U, it put 14 formation energies 0.1 eV per atom below their measured enthalpies, and made volumes 5% too small, on average. Its competing phases and elements may have used one too. Put on one zero, their energies agreed within 0.13 meV per atom in nine of ten, but about one magnetic run in fifty ended in another state."}, "notes": ["The hull is built from a list of measured and predicted phases of these elements, in the same method. Most of those were relaxed by a learned potential and then loosely by DFT, which in a few left the potential's cell as it was.", "The formation energy leaves out zero-point energy, which matters with so much hydrogen.", "An organic compound can lie far above the hull and still keep, since its bonds change only over high barriers.", "The groups are judged by their atoms' distances, and leave out bonds to metals.", "A label such as H1 counts that element's sites, in the structure's order.", "The formation energy is relative to N₂ molecules, H₂ molecules, hcp Zn, graphite, O₂ molecules and orthorhombic S₈.", "Our list of phases has no other structure of this formula, so none was compared.", "The gap in r²SCAN+rVV10 is typically 20 to 30% too narrow, by our tests."], "structure": {"cell": {"a": 14.845, "b": 6.912, "c": 11.263, "beta": 109.03}, "sites": [["N", "4i", -0.0007, 0, 0.1851], ["H", "4i", 0.1476, 0, 0.8677], ["H", "4i", 0.1465, 0, 0.2585], ["H", "4i", 0.1535, 0, 0.6543], ["H", "4i", 0.1535, 0, 0.4778], ["H", "4i", 0.3026, 0, 0.4322], ["H", "4i", 0.3259, 0, 0.6594], ["H", "4i", 0.4871, 0, 0.8135], ["H", "8j", 0.1143, 0.313, 0.9909], ["H", "8j", 0.1666, 0.2093, 0.1161], ["Zn", "2a", 0, 0, 0], ["C", "4i", 0.0001, 0, 0.5656], ["C", "4i", 0.0821, 0, 0.7885], ["C", "4i", 0.0812, 0, 0.2815], ["C", "4i", 0.0846, 0, 0.6668], ["C", "4i", 0.0846, 0, 0.4053], ["C", "4i", 0.3737, 0, 0.4996], ["C", "4i", 0.3866, 0, 0.6258], ["C", "4i", 0.443, 0, 0.3253], ["C", "4i", 0.4528, 0, 0.4555], ["C", "4i", 0.4787, 0, 0.7143], ["O", "4i", 0.3453, 0, 0.0878], ["O", "8j", 0.1035, 0.2263, 0.0533], ["O", "8j", 0.2206, 0.3245, 0.7721], ["S", "4i", 0.3282, 0, 0.2091]], "relaxed_in": "r²SCAN+rVV10", "before_relaxation": {"source": "a measured one from the Crystallography Open Database", "space_group": "C2/m", "cell": {"a": 14.584, "b": 7.395, "c": 11.38, "beta": 108.38}, "sites": [["N", "4i", 0.0005, 0, 0.1874], ["H", "4i", 0.1393, 0, 0.8489], ["H", "4i", 0.1403, 0, 0.2651], ["H", "4i", 0.1432, 0, 0.6499], ["H", "4i", 0.144, 0, 0.4667], ["H", "4i", 0.309, 0, 0.4283], ["H", "4i", 0.3188, 0, 0.6316], ["H", "4i", 0.4678, 0, 0.787], ["H", "8j", 0.105, 0.29, 0.998], ["H", "8j", 0.1631, 0.198, 0.096], ["Zn", "2a", 0, 0, 0], ["C", "4i", 0.0003, 0, 0.5654], ["C", "4i", 0.0811, 0, 0.7845], ["C", "4i", 0.082, 0, 0.2822], ["C", "4i", 0.0838, 0, 0.6641], ["C", "4i", 0.0848, 0, 0.4042], ["C", "4i", 0.3693, 0, 0.4887], ["C", "4i", 0.3753, 0, 0.6102], ["C", "4i", 0.452, 0, 0.3266], ["C", "4i", 0.4543, 0, 0.4528], ["C", "4i", 0.4651, 0, 0.7043], ["O", "4i", 0.3672, 0, 0.0896], ["O", "8j", 0.1058, 0.2084, 0.0483], ["O", "8j", 0.2116, 0.3371, 0.7842], ["S", "4i", 0.3404, 0, 0.203]]}}, "values": {"formation_energy_eV_per_atom": -0.441, "energy_above_hull_meV_per_atom": 187, "cohesive_energy_eV_per_atom": 4.85, "band_gap_eV": 2.92, "gap_is_direct": false, "least_direct_gap_eV": 3.02, "density_g_per_cm3": 1.76, "volume_Å3_per_atom": 9.58, "magnetic_order": "none", "covalent_groups_of_non_metals_per_formula_unit": {"C10H8N2": 1, "C10H6O6S2": 1, "H2O": 4}, "dimensions_of_bonding": 1, "is_polar": false, "nearest_neighbours_Å": {"H–O": 0.98, "H–C": 1.08, "N–C": 1.34, "C–C": 1.37, "O–S": 1.46, "N–Zn": 2.09}, "neighbours": {"N": "2 C at 1.34 Å (118° apart) and 1 Zn at 2.09 Å", "H1, H2, H3, H4, H5, H6 and H7": "1 C at 1.08 Å", "H8 and H9": "1 O at 0.98 Å, facing 1 O at 1.75 to 1.78 Å (O–H···O 165 to 179°)", "Zn": "2 N at 2.09 Å and 4 O at 2.14 Å [ZnN₂O₄ octahedron, angles 86 to 94°]", "C1 and C9": "3 C at 1.39 to 1.48 Å", "C2 and C3": "1 H at 1.08 Å, 1 N at 1.34 Å and 1 C at 1.38 Å (N–C–C 123°)", "C4, C5, C6, C7 and C10": "1 H at 1.08 Å and 2 C at 1.37 to 1.42 Å (C–C–C 120 to 121°)", "C8": "2 C at 1.37 and 1.43 Å (121° apart) and 1 S at 1.78 Å", "O1 and O3": "1 S at 1.46 to 1.47 Å", "O2": "2 H at 0.98 Å (105° apart) and 1 Zn at 2.14 Å", "S": "3 O (2 at 1.46 and 1 at 1.47 Å) and 1 C at 1.78 Å"}, "lowest_mixture_of_other_formulas": [{"formula": "H2O", "space_group": "R-3", "share_of_atoms": 0.342, "formation_energy_eV_per_atom": -1.067, "structure_is_from": "the Materials Project"}, {"formula": "C", "share_of_atoms": 0.342}, {"formula": "(NH4)2CO3·H2O", "space_group": "Pnma", "share_of_atoms": 0.149, "formation_energy_eV_per_atom": -0.855, "structure_is_from": "OQMD"}, {"formula": "(NH4)2SO4", "space_group": "Pna2_1", "share_of_atoms": 0.099, "formation_energy_eV_per_atom": -0.92, "structure_is_from": "the Materials Project"}, {"formula": "ZnS", "space_group": "F-43m", "share_of_atoms": 0.035, "formation_energy_eV_per_atom": -0.973, "structure_is_from": "the Materials Project"}, {"formula": "(NH4)2S5", "space_group": "P2_1/c", "share_of_atoms": 0.033, "formation_energy_eV_per_atom": -0.3, "structure_is_from": "the Materials Project"}], "energy_above_that_mixture_meV_per_atom": 187}, "measured": ["Measured at an unlisted temperature: a = 14.584 Å, b = 7.395 Å, c = 11.380 Å and β = 108.38° (Lin and Cai, Acta Crystallographica E, 2009; COD 2223167). The relaxed volume is 6.2% smaller. In the measured cell, the relaxed fractional coordinates put the farthest atom 0.34 Å from its measured place."], "notes_on_the_results": {"notes": ["DFT reaches this structure both by itself and after a learned potential has taken the relaxation's first steps. No distortion of lower symmetry was looked for, except any that an order of spins or orbitals brings, so the crystal may be unstable against one.", "Its volume ends 6% smaller and its cell's b ends 7% shorter than in the measured structure from which it began. The calculation leaves out thermal and zero-point expansion.", "The strongest bonds, judged by their lengths, form chains and separate C₁₀H₆O₆S₂ groups, and the shortest contact between those is H–O at 1.75 Å. Between atoms other than H it is O–O at 2.73 Å.", "No moments survive from a start with parallel spins.", "The band gap is indirect, from Γ to the zone-boundary point k = (0.5, 0.5, 0). The least direct gap lies at Γ. Here k is in the reciprocal axes of the conventional cell."]}, "run_times": {"relaxation_and_ground_state": ["The learned potential PET-MAD, first guess at the structure, which DFT may not use (57 atoms): 42 s on 4 vCPUs (AMD EPYC).", "r²SCAN+rVV10 single point, 2 runs (57 atoms, 18 k-points, spin-polarised): 14 to 16 s each on 16 vCPUs (AMD EPYC).", "r²SCAN+rVV10 relaxation, 5 runs (57 atoms): from 10 s (24 k-points, 2 steps) to 24 s (18 k-points, 11 steps) on 16 vCPUs (AMD EPYC), summing to 88 s.", "r²SCAN+rVV10 single point with band energies, 2 runs (57 atoms, 24 k-points): 15 s (bands at 20 k-points) and 23 s (bands at 61 k-points) on 16 vCPUs (AMD EPYC).", "Together these used 44 vCPU-minutes."]}}